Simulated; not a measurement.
{"series": "Displacing an atom X, bonded to 4 A, in crystals AX of the zinc blende structure, with the kick's direction fixed (about 3° off [1 0 0], 52° from pointing at a bonded neighbour)", "what_changes": "the crystal", "about": "These values are gathered from the members' own records, and the series may have further members that aren't given here. A pair of members is compared in the methods that have both. The methods disagree on it if two put it in opposite orders, each by more than any stated margin, and it's otherwise too close to tell if one is within that margin. Signs are counted likewise. A percentage is null where the mean size is within the margin. Agreement between methods doesn't show that they're right.", "quantities": [{"quantity": "the threshold displacement energy for any lasting damage, in eV", "methods_and_checks": ["Molecular dynamics in r²SCAN, in VASP, from rest, in cells of about 140 to 200 atoms. The damage may be among any of the crystal's elements, and not only the struck one. In tetrahedral semiconductors this method passed its check against measurements. It sets r²SCAN's least threshold for a vacancy and an interstitial, over 10 to 16 directions, against one study's least threshold for each atom, as measured by irradiation with electrons: Si in Si, 10.4 against 12.9 eV (−19%, Loferski and Rappaport, Phys. Rev. 111, 432 (1958)); Ge in Ge, 9.52 against 14.5 eV (−34%, Loferski and Rappaport, Phys. Rev. 111, 432 (1958)); C in diamond, 31.1 against 35 eV (−11%, Phys. Rev. B 14, 3690 (1976)); C in SiC (3C), 18 against 21 eV (−14%, Limoge, C. R. Physique 9, 370 (2008)); As in GaAs, 10.4 against 10 eV (+4%, Barry et al., IEEE Trans. Nucl. Sci. 37, 1726 (1990)); P in InP, 10.4 against 8 eV (+30%, Massarani and Bourgoin, Phys. Rev. B 34, 2470 (1986)); Ga in GaN, 23.7 against 19 eV (+25%, IEEE Trans. Nucl. Sci. (2002)). The median error is 19%, against a pass mark of 25%. Of the 13 pairs whose measured values differ by a factor of 1.5 or more, 11 are in the right order, against a mark of 80%, and the error in their log ratios is 32% of those ratios' size, against a mark of 50%. Our rule for an empty site was changed after InP's first results had been seen. That is 7 of the 14 atoms that were planned, and the rest were left out for their cost and their little use in chips. Indium in InP wasn't among them, as its two measurements disagree (3 to 4 eV, and 6.7), but our 10.4 eV is at least 55% over both, and with 6.7 the pairs' order would just miss its mark. Our damage may be among any element and has to last only a picosecond or less, whereas a measurement is put down to one element, and sees only defects that last far longer."], "members": [{"member": "As in AlAs", "note": "In this direction the damage was watched three times as long as in others, since that of one kick had healed, or seemed to change, after the usual time.", "r²SCAN": 13.7}, {"member": "As in GaAs", "r²SCAN": 12.5}, {"member": "C in SiC", "r²SCAN": 18.0, "RPBE": 16.4}, {"member": "Ge in SiGe", "note": "This ordered crystal stands in for the alloy in chips, which is random.", "r²SCAN": 16.4}, {"member": "N in BN", "r²SCAN": 28.4}, {"member": "P in GaP", "r²SCAN": 12.5}, {"member": "P in InP", "r²SCAN": 10.4}, {"member": "Sb in AlSb", "r²SCAN": 12.5}, {"member": "Sb in GaSb", "note": "At 13.1 eV the atoms were still rearranging when the time ran out.", "r²SCAN": 12.5}]}, {"quantity": "the threshold displacement energy for a vacancy and an interstitial, in eV", "methods_and_checks": ["Molecular dynamics in r²SCAN, in VASP, from rest, in cells of about 140 to 200 atoms. The damage may be among any of the crystal's elements, and not only the struck one. In tetrahedral semiconductors this method passed its check against measurements. It sets r²SCAN's least threshold for a vacancy and an interstitial, over 10 to 16 directions, against one study's least threshold for each atom, as measured by irradiation with electrons: Si in Si, 10.4 against 12.9 eV (−19%, Loferski and Rappaport, Phys. Rev. 111, 432 (1958)); Ge in Ge, 9.52 against 14.5 eV (−34%, Loferski and Rappaport, Phys. Rev. 111, 432 (1958)); C in diamond, 31.1 against 35 eV (−11%, Phys. Rev. B 14, 3690 (1976)); C in SiC (3C), 18 against 21 eV (−14%, Limoge, C. R. Physique 9, 370 (2008)); As in GaAs, 10.4 against 10 eV (+4%, Barry et al., IEEE Trans. Nucl. Sci. 37, 1726 (1990)); P in InP, 10.4 against 8 eV (+30%, Massarani and Bourgoin, Phys. Rev. B 34, 2470 (1986)); Ga in GaN, 23.7 against 19 eV (+25%, IEEE Trans. Nucl. Sci. (2002)). The median error is 19%, against a pass mark of 25%. Of the 13 pairs whose measured values differ by a factor of 1.5 or more, 11 are in the right order, against a mark of 80%, and the error in their log ratios is 32% of those ratios' size, against a mark of 50%. Our rule for an empty site was changed after InP's first results had been seen. That is 7 of the 14 atoms that were planned, and the rest were left out for their cost and their little use in chips. Indium in InP wasn't among them, as its two measurements disagree (3 to 4 eV, and 6.7), but our 10.4 eV is at least 55% over both, and with 6.7 the pairs' order would just miss its mark. Our damage may be among any element and has to last only a picosecond or less, whereas a measurement is put down to one element, and sees only defects that last far longer."], "members": [{"member": "As in AlAs", "note": "In this direction the damage was watched three times as long as in others, since that of one kick had healed, or seemed to change, after the usual time.", "r²SCAN": 13.7}, {"member": "As in GaAs", "r²SCAN": 12.5}, {"member": "C in SiC", "r²SCAN": 18.0}, {"member": "Ge in SiGe", "note": "This ordered crystal stands in for the alloy in chips, which is random.", "r²SCAN": 16.4}, {"member": "N in BN", "r²SCAN": 28.4}, {"member": "P in GaP", "r²SCAN": 12.5}, {"member": "P in InP", "r²SCAN": 10.4}, {"member": "Sb in AlSb", "r²SCAN": 12.5}, {"member": "Sb in GaSb", "note": "The site that is emptied is one of Ga. At 13.1 eV the atoms were still rearranging when the time ran out.", "r²SCAN": 13.7}]}, {"quantity": "the energy stored in the relaxed damage that the weakest damaging kick leaves, in eV", "methods_and_checks": ["Single points in VASP, without spin, on the damage that r²SCAN's molecular dynamics left, relaxed in r²SCAN. The members' damage may be of different kinds. These energies haven't been checked against measurements."], "members": [{"member": "As in AlAs", "note": "In this direction the damage was watched three times as long as in others, since that of one kick had healed, or seemed to change, after the usual time.", "r²SCAN": 7.83, "PBEsol": 6.7, "RPBE": 7.17, "HSE06": 7.71}, {"member": "As in GaAs", "r²SCAN": 7.61, "PBEsol": 6.65, "RPBE": 7.0, "HSE06": 7.62}, {"member": "C in SiC", "r²SCAN": 11.54, "PBEsol": 10.49, "RPBE": 10.77, "HSE06": 11.52}, {"member": "Ge in SiGe", "note": "This ordered crystal stands in for the alloy in chips, which is random.", "r²SCAN": 6.85, "PBEsol": 5.36, "RPBE": 5.5, "HSE06": 7.12}, {"member": "N in BN", "r²SCAN": 15.45, "PBEsol": 14.84, "RPBE": 15.26, "HSE06": 15.38}, {"member": "P in GaP", "r²SCAN": 7.65, "PBEsol": 6.71, "RPBE": 7.14, "HSE06": 7.57}, {"member": "P in InP", "r²SCAN": 5.86, "PBEsol": 5.18, "RPBE": 5.14, "HSE06": 6.01}, {"member": "Sb in AlSb", "r²SCAN": 7.42, "PBEsol": 6.26, "RPBE": 6.72, "HSE06": 7.48}, {"member": "Sb in GaSb", "note": "At 13.1 eV the atoms were still rearranging when the time ran out.", "r²SCAN": 1.41, "PBEsol": 1.23, "RPBE": 1.26, "HSE06": 1.56}], "agreement": {"margin": 0.2, "all methods": {"on_each_member's_sign": {"agree": 9, "disagree": 0}, "on_each_pair's_order": {"agree": 30, "disagree": 0, "too_close_to_tell": 6}}, "PBEsol against r²SCAN": {"on_each_member's_sign": {"agree": 9, "disagree": 0}, "on_each_pair's_order": {"agree": 31, "disagree": 0, "too_close_to_tell": 5}, "mean_difference": -0.911, "mean_absolute_difference_as_percent_of_the_mean_size": 11.4, "mean_absolute_difference_in_changes_between_members_as_percent_of_their_mean_size": 10.5}, "RPBE against r²SCAN": {"on_each_member's_sign": {"agree": 9, "disagree": 0}, "on_each_pair's_order": {"agree": 32, "disagree": 0, "too_close_to_tell": 4}, "mean_difference": -0.629, "mean_absolute_difference_as_percent_of_the_mean_size": 7.9, "mean_absolute_difference_in_changes_between_members_as_percent_of_their_mean_size": 9.4}, "HSE06 against r²SCAN": {"on_each_member's_sign": {"agree": 9, "disagree": 0}, "on_each_pair's_order": {"agree": 31, "disagree": 0, "too_close_to_tell": 5}, "mean_difference": 0.0389, "mean_absolute_difference_as_percent_of_the_mean_size": 1.3, "mean_absolute_difference_in_changes_between_members_as_percent_of_their_mean_size": 3.7}}}]}